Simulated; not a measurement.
{"material": "monolayer GaSe on Ti(11-20)", "family": "contacts to monolayer semiconductors", "design": {"channel": "GaSe", "contact": "Ti", "face": "(11-20)"}, "system": "monolayer GaSe on Ti(11-20)", "channel": "GaSe", "contact": "Ti", "contact_structure": "hcp", "contact_face": "(11-20)", "method": "One unstrained sheet on a slab of the contact, relaxed in r²SCAN+rVV10 by our DFT code, with 0.1 eV of Gaussian smearing, from a structure that the learned potential PET-MAD had chosen and relaxed. The free sheet's HSE06 band edges, with spin–orbit shifts from r²SCAN in VASP, are placed by the electrostatic potential at the sheet's innermost atoms. The values are the cells' weighted mean.", "check_against_measurements": {"summary": "Against published spectra of 18 monolayers on clean conductors (such as those of Bruix et al.), hole barriers were 0.20 eV off (root mean square, and 0.64 at worst), and the change from one channel to another 0.13 eV off, while three monolayer transistors' electron barriers (Xing et al. and Liu et al.) were 0.16 to 0.63 eV under the calculated ones. The change from one contact to another is much less sure: in those spectra it was 0.23 eV off, no better than predicting no change (0.20), and in devices, mostly of thicker flakes that were calculated as one sheet, it was 0.34 eV off against 0.42, a gain that rests on one laboratory's series, with only 5 of 14 large calculated changes measured at half their size or more. One more measured contact gave no result, as its relaxation didn't settle. A later comparison, with one spectrum each of MoSSe, WSSe, PtTe₂, phosphorene, arsenene and PbI₂ (such as that of Sakano et al.), was worse: their hole barriers were 0.38 eV off (0.73 for phosphorene), and a change of channel 0.41 eV, against 0.73 for predicting none. Beyond those, only the dichalcogenides of Mo and W, PtSe₂, InSe and GaSe were compared. The other properties, the metallic compounds and most of the other contacts weren't.", "properties": {"electron barrier": {"bar": "missed, with an error of 0.23 eV in a change of contact in spectra, against 0.20 for predicting no change, though it met the bar in devices and, over all the spectra, for a change of channel", "least_change_taken_as_resolved": "0.45 eV"}, "hole barrier": {"bar": "missed, with an error of 0.23 eV in a change of contact in spectra, against 0.20 for predicting no change, though it met the bar in devices and, over all the spectra, for a change of channel", "least_change_taken_as_resolved": "0.45 eV"}}, "failed": {"a barrier's change between two contacts, against spectra": "an error in a change of 0.23 eV, against a bar of 0.40 and 0.20 for predicting no change, though it beat that against devices"}}, "limits": "This is an ideal, clean and static contact to an undoped sheet, unlike a metal that is evaporated straight onto one. The free sheet's edges are moved rigidly, which leaves out the contact's screening of the gap and the mixing of their states. Barriers read from transistors can be far lower. Only pure Fe, Co and Ni have spin, and no charge density wave is looked for. The sheet can shift one thin slab's work function by up to about 0.3 eV.", "notes": ["a spacing that is marked as unreliable counted the atoms within 0.9 Å of the sheet's lowest, and the one beside it is of its whole lowest plane"], "caution": "Some of these results are doubtful; see the notes after them.", "definitions": "The electron barrier is the sheet's conduction edge less the Fermi level, and the hole barrier the Fermi level less its valence edge. The spacing is between the two facing planes of atoms. The work of separation parts the two without letting either relax.", "free_sheet": {"structure": "GaSe type", "lattice_A": [3.75, 3.75], "ionisation_energy_eV": 6.312, "electron_affinity_eV": 3.324}, "values": {"electron_barrier_eV": 1.66, "hole_barrier_eV": 1.328, "work_function_of_slab_underside_eV": 3.253, "vacuum_level_change_on_adding_sheet_eV": 1.769, "rigid_work_of_separation_J_per_m2": 4.784, "spacing_between_outer_planes_A": 1.741}, "cells": [{"contact_thickness": "6 planes", "contact_strains": [0.0135, -0.0393], "area_A2": 182.7, "weight": 0.5, "values": {"electron_barrier_eV": 1.71, "hole_barrier_eV": 1.278, "work_function_of_slab_underside_eV": 3.245, "vacuum_level_change_on_adding_sheet_eV": 1.828, "rigid_work_of_separation_J_per_m2": 4.717, "spacing_between_outer_planes_A": 1.784}, "largest_force_eV_per_A": 0.032, "structure_from_learned_potential": {"cell_A": [[-3.75, 12.991, 0.0], [-13.126, -3.248, 0.0], [0.0, 0.0, 29.077]], "symbols": ["Ga", "Ga", "Se", "Se", "Ga", "Ga", "Se", "Se", "Ga", "Ga", "Se", "Se", "Ga", "Ga", "Se", "Se", "Ga", "Ga", "Se", "Se", "Ga", "Ga", "Se", "Se", "Ga", "Ga", "Se", "Se", "Ga", "Ga", "Se", "Se", "Ga", "Ga", "Se", "Se", "Ga", "Ga", "Se", "Se", "Ga", "Ga", "Se", "Se", "Ga", "Ga", "Se", "Se", "Ga", "Ga", "Se", "Se", "Ga", "Ga", "Se", "Se", "Ga", "Ga", "Se", "Se", "Ti", "Ti", "Ti", "Ti", "Ti", "Ti", "Ti", "Ti", "Ti", "Ti", "Ti", "Ti", "Ti", "Ti", "Ti", "Ti", "Ti", "Ti", "Ti", "Ti", "Ti", "Ti", "Ti", "Ti", "Ti", "Ti", "Ti", "Ti", "Ti", "Ti", "Ti", "Ti", "Ti", "Ti", "Ti", "Ti", "Ti", "Ti", "Ti", "Ti", "Ti", "Ti", "Ti", "Ti", "Ti", "Ti", "Ti", "Ti", "Ti", "Ti", "Ti", "Ti", "Ti", "Ti", "Ti", "Ti", "Ti", "Ti", "Ti", "Ti", "Ti", "Ti", "Ti", "Ti", "Ti", "Ti", "Ti", "Ti", "Ti", "Ti", "Ti", "Ti", "Ti", "Ti", "Ti", "Ti", "Ti", "Ti", "Ti", "Ti", "Ti", "Ti", "Ti", "Ti", "Ti", "Ti", "Ti", "Ti", "Ti", "Ti", "Ti", "Ti", "Ti", "Ti", "Ti", "Ti"], "positions_A": [[-19.018, 7.426, 20.175], [-19.349, 7.06, 17.744], [-18.96, 9.656, 21.227], [-19.393, 9.379, 16.836], [-21.028, 10.628, 20.388], [-22.38, 9.775, 18.474], [-20.8, 12.898, 21.322], [-20.728, 12.791, 16.869], [-22.703, 14.026, 20.248], [-22.664, 13.915, 17.808], [-22.677, 16.159, 21.454], [-22.571, 16.182, 16.803], [-15.14, 7.553, 20.356], [-15.113, 7.897, 17.874], [-15.26, 9.7, 21.526], [-15.283, 8.742, 15.142], [-17.018, 10.746, 20.124], [-16.733, 10.183, 17.637], [-17.011, 12.881, 21.376], [-17.09, 12.718, 16.387], [-18.853, 13.968, 20.277], [-18.798, 13.882, 17.84], [-18.876, 16.115, 21.48], [-18.789, 16.176, 16.809], [-20.77, 17.232, 20.39], [-20.695, 17.212, 17.957], [-20.835, 19.429, 21.408], [-20.789, 19.365, 16.848], [-11.525, 7.695, 20.505], [-12.033, 8.752, 18.328], [-11.447, 9.672, 21.999], [-11.91, 9.485, 15.309], [-13.17, 10.809, 20.636], [-13.603, 10.752, 18.121], [-13.367, 12.982, 21.797], [-12.802, 12.989, 15.262], [-15.041, 13.847, 20.162], [-14.393, 13.291, 17.769], [-15.136, 16.113, 21.315], [-15.138, 16.302, 16.526], [-17.026, 17.298, 20.361], [-16.904, 17.372, 17.912], [-17.086, 19.381, 21.609], [-16.799, 19.623, 16.924], [-7.67, 7.624, 20.236], [-7.492, 8.071, 17.773], [-7.632, 9.672, 21.606], [-8.631, 10.294, 15.412], [-9.639, 10.844, 20.761], [-10.338, 10.727, 18.26], [-9.482, 12.991, 22.077], [-9.482, 13.701, 15.385], [-11.348, 13.851, 20.685], [-11.893, 12.883, 18.395], [-11.461, 16.246, 21.399], [-11.539, 16.423, 16.575], [-13.336, 17.344, 20.248], [-13.345, 17.501, 17.773], [-13.301, 19.477, 21.401], [-13.105, 19.784, 16.643], [-6.406, 9.091, 14.509], [-1.994, 6.598, 14.22], [-12.975, 7.336, 14.363], [-8.521, 5.242, 14.532], [-4.335, 2.645, 14.327], [-0.676, 0.452, 14.939], [-11.431, 1.009, 15.003], [-6.882, -1.428, 14.437], [-5.696, 6.067, 14.242], [-1.476, 3.546, 14.288], [-12.276, 4.331, 14.335], [-7.773, 2.038, 14.395], [-3.64, -0.549, 14.533], [-3.48, 10.013, 14.284], [-10.267, -2.139, 14.476], [-9.792, 8.203, 14.465], [-8.298, 10.204, 12.835], [-4.092, 7.776, 12.797], [-14.848, 8.572, 12.726], [-10.608, 6.093, 12.843], [-6.351, 3.732, 12.763], [-2.195, 1.226, 12.826], [-12.899, 2.019, 12.846], [-8.793, -0.304, 12.745], [-7.878, 7.31, 12.767], [-3.721, 4.918, 12.739], [-14.554, 5.668, 12.759], [-10.183, 3.248, 12.903], [-5.975, 0.79, 12.747], [-5.572, 11.323, 12.823], [-12.557, -0.872, 12.914], [-12.141, 9.701, 12.732], [-6.563, -1.624, 11.365], [-6.094, 8.932, 11.365], [0.0, 0.0, 11.365], [-12.657, 7.308, 11.365], [-8.438, 4.872, 11.365], [-4.219, 2.436, 11.365], [-1.875, 6.496, 11.365], [-10.782, 0.812, 11.365], [-10.079, 8.526, 11.365], [-5.86, 6.09, 11.365], [-3.516, 10.149, 11.365], [-12.423, 4.466, 11.365], [-8.204, 2.03, 11.365], [-3.985, -0.406, 11.365], [-1.641, 3.654, 11.365], [-10.548, -2.03, 11.365], [-8.672, -0.406, 9.837], [-8.204, 10.149, 9.837], [-2.11, 1.218, 9.837], [-14.767, 8.526, 9.837], [-10.548, 6.09, 9.837], [-6.328, 3.654, 9.837], [-3.985, 7.714, 9.837], [-12.892, 2.03, 9.837], [-12.188, 9.743, 9.837], [-7.969, 7.308, 9.837], [-5.625, 11.367, 9.837], [-14.532, 5.684, 9.837], [-10.313, 3.248, 9.837], [-6.094, 0.812, 9.837], [-3.75, 4.872, 9.837], [-12.657, -0.812, 9.837], [-10.782, 0.812, 8.358], [-6.563, -1.624, 8.358], [-4.219, 2.436, 8.358], [0.0, 0.0, 8.358], [-12.657, 7.308, 8.358], [-8.438, 4.872, 8.358], [-6.094, 8.932, 8.358], [-1.875, 6.496, 8.358], [-10.548, -2.03, 8.358], [-10.079, 8.526, 8.358], [-3.985, -0.406, 8.358], [-3.516, 10.149, 8.358], [-12.423, 4.466, 8.358], [-8.204, 2.03, 8.358], [-5.86, 6.09, 8.358], [-1.641, 3.654, 8.358], [-12.892, 2.03, 7.0], [-8.672, -0.406, 7.0], [-6.328, 3.654, 7.0], [-2.11, 1.218, 7.0], [-14.767, 8.526, 7.0], [-10.548, 6.09, 7.0], [-8.204, 10.149, 7.0], [-3.985, 7.714, 7.0], [-12.657, -0.812, 7.0], [-12.188, 9.743, 7.0], [-6.094, 0.812, 7.0], [-5.625, 11.367, 7.0], [-14.532, 5.684, 7.0], [-10.313, 3.248, 7.0], [-7.969, 7.308, 7.0], [-3.75, 4.872, 7.0]]}, "structure_after_dft": {"cell_A": [[-3.75, 12.991, 0.0], [-13.126, -3.248, 0.0], [0.0, 0.0, 29.077]], "symbols": ["Ga", "Ga", "Se", "Se", "Ga", "Ga", "Se", "Se", "Ga", "Ga", "Se", "Se", "Ga", "Ga", "Se", "Se", "Ga", "Ga", "Se", "Se", "Ga", "Ga", "Se", "Se", "Ga", "Ga", "Se", "Se", "Ga", "Ga", "Se", "Se", "Ga", "Ga", "Se", "Se", "Ga", "Ga", "Se", "Se", "Ga", "Ga", "Se", "Se", "Ga", "Ga", "Se", "Se", "Ga", "Ga", "Se", "Se", "Ga", "Ga", "Se", "Se", "Ga", "Ga", "Se", "Se", "Ti", "Ti", "Ti", "Ti", "Ti", "Ti", "Ti", "Ti", "Ti", "Ti", "Ti", "Ti", "Ti", "Ti", "Ti", "Ti", "Ti", "Ti", "Ti", "Ti", "Ti", "Ti", "Ti", "Ti", "Ti", "Ti", "Ti", "Ti", "Ti", "Ti", "Ti", "Ti", "Ti", "Ti", "Ti", "Ti", "Ti", "Ti", "Ti", "Ti", "Ti", "Ti", "Ti", "Ti", "Ti", "Ti", "Ti", "Ti", "Ti", "Ti", "Ti", "Ti", "Ti", "Ti", "Ti", "Ti", "Ti", "Ti", "Ti", "Ti", "Ti", "Ti", "Ti", "Ti", "Ti", "Ti", "Ti", "Ti", "Ti", "Ti", "Ti", "Ti", "Ti", "Ti", "Ti", "Ti", "Ti", "Ti", "Ti", "Ti", "Ti", "Ti", "Ti", "Ti", "Ti", "Ti", "Ti", "Ti", "Ti", "Ti", "Ti", "Ti", "Ti", "Ti", "Ti", "Ti"], "positions_A": [[-19.143, 7.319, 20.394], [-19.35, 7.123, 17.912], [-19.128, 9.551, 21.405], [-19.338, 9.402, 16.805], [-21.186, 10.4, 20.439], [-22.558, 9.254, 18.686], [-21.006, 12.75, 21.13], [-21.027, 12.836, 16.836], [-22.881, 13.943, 20.084], [-22.885, 14.129, 17.671], [-22.886, 15.993, 21.403], [-22.847, 16.393, 16.682], [-15.302, 7.27, 20.583], [-15.29, 7.794, 18.183], [-15.505, 9.433, 21.773], [-15.416, 8.802, 15.188], [-17.166, 10.425, 20.138], [-16.482, 10.075, 17.74], [-17.122, 12.7, 21.168], [-17.414, 12.8, 16.412], [-19.007, 13.815, 20.172], [-19.129, 13.957, 17.771], [-19.06, 15.947, 21.383], [-19.039, 16.233, 16.754], [-20.978, 17.101, 20.367], [-20.948, 17.246, 17.935], [-21.02, 19.189, 21.6], [-20.888, 19.423, 16.873], [-11.647, 7.432, 20.663], [-12.033, 8.404, 18.458], [-11.654, 9.504, 22.038], [-11.936, 9.48, 15.339], [-13.532, 10.483, 20.728], [-13.799, 10.199, 18.248], [-13.526, 12.82, 21.522], [-12.833, 13.029, 15.359], [-15.187, 13.524, 19.797], [-14.904, 12.417, 17.466], [-15.276, 15.817, 20.961], [-15.353, 16.242, 16.544], [-17.202, 17.133, 20.302], [-17.126, 17.364, 17.879], [-17.186, 19.108, 21.738], [-17.037, 19.648, 16.97], [-7.871, 7.511, 20.316], [-8.015, 8.492, 18.039], [-7.815, 9.531, 21.768], [-8.527, 10.239, 15.3], [-9.809, 10.669, 20.864], [-10.04, 10.065, 18.289], [-9.797, 12.879, 22.042], [-9.469, 13.7, 15.369], [-11.502, 13.552, 20.327], [-11.92, 11.965, 18.163], [-11.628, 15.954, 21.015], [-11.713, 16.418, 16.528], [-13.502, 17.217, 20.073], [-13.557, 17.558, 17.652], [-13.42, 19.218, 21.468], [-13.214, 19.8, 16.559], [-6.326, 9.031, 14.34], [-2.078, 6.621, 14.18], [-13.048, 7.331, 14.399], [-8.642, 5.144, 14.527], [-4.367, 2.685, 14.276], [-0.62, 0.678, 15.09], [-11.617, 0.774, 14.983], [-6.93, -1.414, 14.529], [-5.653, 6.019, 14.225], [-1.501, 3.603, 14.211], [-12.268, 4.315, 14.294], [-7.815, 2.017, 14.355], [-3.617, -0.548, 14.567], [-3.442, 9.947, 14.27], [-10.314, -2.125, 14.555], [-9.892, 8.184, 14.421], [-8.294, 10.197, 12.733], [-4.039, 7.734, 12.71], [-14.883, 8.596, 12.711], [-10.642, 6.085, 12.79], [-6.367, 3.699, 12.698], [-2.155, 1.247, 12.85], [-12.924, 2.031, 12.788], [-8.806, -0.309, 12.781], [-7.916, 7.271, 12.736], [-3.731, 4.886, 12.679], [-14.522, 5.669, 12.72], [-10.189, 3.261, 12.833], [-5.999, 0.742, 12.746], [-5.555, 11.31, 12.792], [-12.568, -0.861, 12.869], [-12.124, 9.713, 12.754], [-6.563, -1.624, 11.315], [-6.094, 8.932, 11.315], [0.0, 0.0, 11.315], [-12.657, 7.308, 11.315], [-8.438, 4.872, 11.315], [-4.219, 2.436, 11.315], [-1.875, 6.496, 11.315], [-10.782, 0.812, 11.315], [-10.079, 8.526, 11.315], [-5.86, 6.09, 11.315], [-3.516, 10.149, 11.315], [-12.423, 4.466, 11.315], [-8.204, 2.03, 11.315], [-3.985, -0.406, 11.315], [-1.641, 3.654, 11.315], [-10.548, -2.03, 11.315], [-8.672, -0.406, 9.861], [-8.204, 10.149, 9.861], [-2.11, 1.218, 9.861], [-14.767, 8.526, 9.861], [-10.548, 6.09, 9.861], [-6.328, 3.654, 9.861], [-3.985, 7.714, 9.861], [-12.892, 2.03, 9.861], [-12.188, 9.743, 9.861], [-7.969, 7.308, 9.861], [-5.625, 11.367, 9.861], [-14.532, 5.684, 9.861], [-10.313, 3.248, 9.861], [-6.094, 0.812, 9.861], [-3.75, 4.872, 9.861], [-12.657, -0.812, 9.861], [-10.782, 0.812, 8.411], [-6.563, -1.624, 8.411], [-4.219, 2.436, 8.411], [0.0, 0.0, 8.411], [-12.657, 7.308, 8.411], [-8.438, 4.872, 8.411], [-6.094, 8.932, 8.411], [-1.875, 6.496, 8.411], [-10.548, -2.03, 8.411], [-10.079, 8.526, 8.411], [-3.985, -0.406, 8.411], [-3.516, 10.149, 8.411], [-12.423, 4.466, 8.411], [-8.204, 2.03, 8.411], [-5.86, 6.09, 8.411], [-1.641, 3.654, 8.411], [-12.892, 2.03, 7.045], [-8.672, -0.406, 7.045], [-6.328, 3.654, 7.045], [-2.11, 1.218, 7.045], [-14.767, 8.526, 7.045], [-10.548, 6.09, 7.045], [-8.204, 10.149, 7.045], [-3.985, 7.714, 7.045], [-12.657, -0.812, 7.045], [-12.188, 9.743, 7.045], [-6.094, 0.812, 7.045], [-5.625, 11.367, 7.045], [-14.532, 5.684, 7.045], [-10.313, 3.248, 7.045], [-7.969, 7.308, 7.045], [-3.75, 4.872, 7.045]]}}, {"contact_thickness": "7 planes", "contact_strains": [0.0135, -0.0393], "area_A2": 182.7, "weight": 0.5, "values": {"electron_barrier_eV": 1.609, "hole_barrier_eV": 1.379, "work_function_of_slab_underside_eV": 3.26, "vacuum_level_change_on_adding_sheet_eV": 1.709, "rigid_work_of_separation_J_per_m2": 4.851, "spacing_between_outer_planes_A": 1.699}, "largest_force_eV_per_A": 0.077, "structure_from_learned_potential": {"cell_A": [[-3.75, 12.991, 0.0], [-13.126, -3.248, 0.0], [0.0, 0.0, 30.669]], "symbols": ["Ga", "Ga", "Se", "Se", "Ga", "Ga", "Se", "Se", "Ga", "Ga", "Se", "Se", "Ga", "Ga", "Se", "Se", "Ga", "Ga", "Se", "Se", "Ga", "Ga", "Se", "Se", "Ga", "Ga", "Se", "Se", "Ga", "Ga", "Se", "Se", "Ga", "Ga", "Se", "Se", "Ga", "Ga", "Se", "Se", "Ga", "Ga", "Se", "Se", "Ga", "Ga", "Se", "Se", "Ga", "Ga", "Se", "Se", "Ga", "Ga", "Se", "Se", "Ga", "Ga", "Se", "Se", "Ti", "Ti", "Ti", "Ti", "Ti", "Ti", "Ti", "Ti", "Ti", "Ti", "Ti", "Ti", "Ti", "Ti", "Ti", "Ti", "Ti", "Ti", "Ti", "Ti", "Ti", "Ti", "Ti", "Ti", "Ti", "Ti", "Ti", "Ti", "Ti", "Ti", "Ti", "Ti", "Ti", "Ti", "Ti", "Ti", "Ti", "Ti", "Ti", "Ti", "Ti", "Ti", "Ti", "Ti", "Ti", "Ti", "Ti", "Ti", "Ti", "Ti", "Ti", "Ti", "Ti", "Ti", "Ti", "Ti", "Ti", "Ti", "Ti", "Ti", "Ti", "Ti", "Ti", "Ti", "Ti", "Ti", "Ti", "Ti", "Ti", "Ti", "Ti", "Ti", "Ti", "Ti", "Ti", "Ti", "Ti", "Ti", "Ti", "Ti", "Ti", "Ti", "Ti", "Ti", "Ti", "Ti", "Ti", "Ti", "Ti", "Ti", "Ti", "Ti", "Ti", "Ti", "Ti", "Ti", "Ti", "Ti", "Ti", "Ti", "Ti", "Ti", "Ti", "Ti", "Ti", "Ti", "Ti", "Ti", "Ti", "Ti", "Ti", "Ti"], "positions_A": [[-21.468, 9.828, 21.365], [-21.196, 9.289, 18.84], [-21.633, 12.096, 22.538], [-21.881, 11.769, 18.262], [-23.555, 13.23, 21.583], [-23.711, 13.143, 19.192], [-23.496, 15.482, 22.517], [-23.879, 15.285, 18.054], [-25.552, 16.498, 21.642], [-25.722, 16.479, 19.146], [-25.294, 18.704, 22.684], [-25.425, 18.701, 18.186], [-17.736, 10.003, 22.11], [-17.005, 9.376, 19.85], [-17.941, 12.344, 22.922], [-18.004, 11.591, 18.236], [-19.757, 13.368, 21.628], [-19.929, 12.991, 19.146], [-19.845, 15.481, 22.813], [-20.364, 14.386, 16.955], [-21.571, 16.779, 21.598], [-20.825, 17.908, 19.508], [-21.78, 18.625, 23.282], [-21.336, 17.644, 16.944], [-23.285, 19.923, 21.776], [-22.028, 20.208, 19.636], [-23.557, 22.017, 23.042], [-22.324, 20.914, 17.012], [-14.081, 9.945, 22.32], [-14.531, 9.297, 20.014], [-14.177, 12.314, 23.076], [-14.365, 12.237, 18.047], [-16.031, 13.341, 21.783], [-16.301, 13.078, 19.265], [-15.998, 15.528, 22.855], [-16.916, 15.0, 17.049], [-17.912, 16.759, 21.871], [-18.307, 17.706, 19.562], [-17.865, 18.626, 23.607], [-17.895, 18.534, 16.945], [-19.764, 19.842, 22.596], [-19.494, 20.004, 20.174], [-19.748, 22.083, 23.669], [-18.981, 21.867, 16.815], [-10.476, 9.984, 21.905], [-10.574, 9.812, 19.457], [-10.324, 12.267, 22.738], [-10.659, 11.966, 18.321], [-12.346, 13.266, 21.783], [-12.526, 13.165, 19.364], [-12.342, 15.523, 22.73], [-12.55, 15.335, 18.201], [-14.261, 16.679, 21.493], [-14.969, 16.805, 18.937], [-14.064, 18.654, 23.056], [-14.404, 19.297, 16.983], [-16.103, 19.876, 22.4], [-16.896, 19.714, 20.123], [-15.838, 22.066, 23.509], [-16.297, 21.615, 18.61], [-6.614, 9.104, 16.0], [-2.184, 6.671, 16.06], [-12.878, 7.638, 16.098], [-8.55, 4.978, 15.884], [-4.487, 2.49, 15.776], [-0.483, 0.327, 16.021], [-10.996, 0.925, 15.926], [-6.754, -1.502, 15.784], [-5.634, 5.848, 15.882], [-1.414, 3.312, 15.958], [-12.009, 4.227, 16.17], [-8.119, 2.003, 15.728], [-3.779, -0.56, 15.977], [-3.266, 10.013, 15.965], [-10.402, -2.02, 15.781], [-9.733, 8.544, 15.865], [-8.252, 10.232, 14.239], [-4.086, 7.78, 14.278], [-14.849, 8.593, 14.263], [-10.655, 6.158, 14.347], [-6.369, 3.671, 14.236], [-2.233, 1.22, 14.273], [-13.037, 2.097, 14.362], [-8.716, -0.354, 14.265], [-7.898, 7.248, 14.275], [-3.621, 4.819, 14.272], [-14.375, 5.628, 14.313], [-10.287, 3.214, 14.265], [-6.025, 0.741, 14.279], [-5.527, 11.28, 14.324], [-12.6, -0.834, 14.269], [-12.115, 9.723, 14.306], [-6.563, -1.624, 12.836], [-6.094, 8.932, 12.836], [0.0, 0.0, 12.836], [-12.657, 7.308, 12.836], [-8.438, 4.872, 12.836], [-4.219, 2.436, 12.836], [-1.875, 6.496, 12.836], [-10.782, 0.812, 12.836], [-10.079, 8.526, 12.836], [-5.86, 6.09, 12.836], [-3.516, 10.149, 12.836], [-12.423, 4.466, 12.836], [-8.204, 2.03, 12.836], [-3.985, -0.406, 12.836], [-1.641, 3.654, 12.836], [-10.548, -2.03, 12.836], [-8.672, -0.406, 11.36], [-8.204, 10.149, 11.36], [-2.11, 1.218, 11.36], [-14.767, 8.526, 11.36], [-10.548, 6.09, 11.36], [-6.328, 3.654, 11.36], [-3.985, 7.714, 11.36], [-12.892, 2.03, 11.36], [-12.188, 9.743, 11.36], [-7.969, 7.308, 11.36], [-5.625, 11.367, 11.36], [-14.532, 5.684, 11.36], [-10.313, 3.248, 11.36], [-6.094, 0.812, 11.36], [-3.75, 4.872, 11.36], [-12.657, -0.812, 11.36], [-10.782, 0.812, 9.826], [-6.563, -1.624, 9.826], [-4.219, 2.436, 9.826], [0.0, 0.0, 9.826], [-12.657, 7.308, 9.826], [-8.438, 4.872, 9.826], [-6.094, 8.932, 9.826], [-1.875, 6.496, 9.826], [-10.548, -2.03, 9.826], [-10.079, 8.526, 9.826], [-3.985, -0.406, 9.826], [-3.516, 10.149, 9.826], [-12.423, 4.466, 9.826], [-8.204, 2.03, 9.826], [-5.86, 6.09, 9.826], [-1.641, 3.654, 9.826], [-12.892, 2.03, 8.355], [-8.672, -0.406, 8.355], [-6.328, 3.654, 8.355], [-2.11, 1.218, 8.355], [-14.767, 8.526, 8.355], [-10.548, 6.09, 8.355], [-8.204, 10.149, 8.355], [-3.985, 7.714, 8.355], [-12.657, -0.812, 8.355], [-12.188, 9.743, 8.355], [-6.094, 0.812, 8.355], [-5.625, 11.367, 8.355], [-14.532, 5.684, 8.355], [-10.313, 3.248, 8.355], [-7.969, 7.308, 8.355], [-3.75, 4.872, 8.355], [-1.875, 6.496, 7.0], [-10.782, 0.812, 7.0], [-8.438, 4.872, 7.0], [-4.219, 2.436, 7.0], [0.0, 0.0, 7.0], [-12.657, 7.308, 7.0], [-6.563, -1.624, 7.0], [-6.094, 8.932, 7.0], [-1.641, 3.654, 7.0], [-10.548, -2.03, 7.0], [-8.204, 2.03, 7.0], [-3.985, -0.406, 7.0], [-3.516, 10.149, 7.0], [-12.423, 4.466, 7.0], [-10.079, 8.526, 7.0], [-5.86, 6.09, 7.0]]}, "structure_after_dft": {"cell_A": [[-3.75, 12.991, 0.0], [-13.126, -3.248, 0.0], [0.0, 0.0, 30.669]], "symbols": ["Ga", "Ga", "Se", "Se", "Ga", "Ga", "Se", "Se", "Ga", "Ga", "Se", "Se", "Ga", "Ga", "Se", "Se", "Ga", "Ga", "Se", "Se", "Ga", "Ga", "Se", "Se", "Ga", "Ga", "Se", "Se", "Ga", "Ga", "Se", "Se", "Ga", "Ga", "Se", "Se", "Ga", "Ga", "Se", "Se", "Ga", "Ga", "Se", "Se", "Ga", "Ga", "Se", "Se", "Ga", "Ga", "Se", "Se", "Ga", "Ga", "Se", "Se", "Ga", "Ga", "Se", "Se", "Ti", "Ti", "Ti", "Ti", "Ti", "Ti", "Ti", "Ti", "Ti", "Ti", "Ti", "Ti", "Ti", "Ti", "Ti", "Ti", "Ti", "Ti", "Ti", "Ti", "Ti", "Ti", "Ti", "Ti", "Ti", "Ti", "Ti", "Ti", "Ti", "Ti", "Ti", "Ti", "Ti", "Ti", "Ti", "Ti", "Ti", "Ti", "Ti", "Ti", "Ti", "Ti", "Ti", "Ti", "Ti", "Ti", "Ti", "Ti", "Ti", "Ti", "Ti", "Ti", "Ti", "Ti", "Ti", "Ti", "Ti", "Ti", "Ti", "Ti", "Ti", "Ti", "Ti", "Ti", "Ti", "Ti", "Ti", "Ti", "Ti", "Ti", "Ti", "Ti", "Ti", "Ti", "Ti", "Ti", "Ti", "Ti", "Ti", "Ti", "Ti", "Ti", "Ti", "Ti", "Ti", "Ti", "Ti", "Ti", "Ti", "Ti", "Ti", "Ti", "Ti", "Ti", "Ti", "Ti", "Ti", "Ti", "Ti", "Ti", "Ti", "Ti", "Ti", "Ti", "Ti", "Ti", "Ti", "Ti", "Ti", "Ti", "Ti", "Ti"], "positions_A": [[-21.375, 9.664, 21.297], [-21.164, 9.186, 18.754], [-21.525, 11.933, 22.429], [-21.78, 11.669, 18.214], [-23.44, 13.089, 21.485], [-23.675, 12.992, 19.115], [-23.328, 15.315, 22.483], [-23.938, 15.147, 17.988], [-25.409, 16.363, 21.748], [-25.494, 16.48, 19.287], [-25.16, 18.579, 22.726], [-25.356, 18.617, 18.145], [-17.59, 9.807, 22.29], [-16.934, 9.153, 20.018], [-17.869, 12.157, 23.015], [-17.956, 11.449, 18.139], [-19.591, 13.162, 21.575], [-19.775, 12.812, 19.105], [-19.698, 15.285, 22.728], [-20.351, 14.352, 16.963], [-21.422, 16.621, 21.545], [-20.634, 17.806, 19.482], [-21.644, 18.417, 23.284], [-21.396, 17.614, 16.955], [-23.143, 19.715, 21.769], [-21.868, 20.059, 19.621], [-23.486, 21.812, 23.004], [-22.323, 20.908, 16.967], [-13.977, 9.825, 22.503], [-14.399, 9.285, 20.162], [-14.037, 12.178, 23.193], [-14.357, 12.274, 17.917], [-15.922, 12.925, 21.722], [-15.917, 11.549, 19.659], [-15.838, 15.244, 22.528], [-16.906, 15.073, 16.977], [-17.768, 16.602, 21.898], [-18.153, 17.561, 19.649], [-17.678, 18.394, 23.69], [-17.912, 18.58, 16.868], [-19.593, 19.627, 22.704], [-19.159, 19.915, 20.332], [-19.601, 21.848, 23.848], [-18.97, 21.901, 16.818], [-10.343, 9.839, 21.898], [-10.497, 9.696, 19.46], [-10.237, 12.143, 22.666], [-10.599, 11.835, 18.288], [-12.302, 13.085, 21.728], [-12.494, 12.999, 19.308], [-12.312, 15.41, 22.495], [-12.514, 15.175, 18.187], [-14.196, 16.635, 21.226], [-15.331, 17.314, 18.919], [-13.956, 18.444, 23.02], [-14.42, 19.316, 16.925], [-15.98, 19.688, 22.406], [-16.545, 19.488, 20.06], [-15.69, 21.875, 23.502], [-16.281, 21.556, 18.648], [-6.606, 9.074, 15.95], [-2.179, 6.676, 16.113], [-12.897, 7.691, 16.093], [-8.569, 4.969, 15.824], [-4.45, 2.462, 15.726], [-0.473, 0.297, 15.977], [-10.984, 0.948, 15.879], [-6.743, -1.52, 15.728], [-5.682, 5.834, 15.827], [-1.342, 3.31, 15.989], [-12.034, 4.252, 16.117], [-8.068, 1.97, 15.723], [-3.78, -0.546, 15.913], [-3.244, 9.989, 16.009], [-10.361, -2.022, 15.728], [-9.722, 8.532, 15.824], [-8.228, 10.215, 14.193], [-4.09, 7.771, 14.293], [-14.894, 8.569, 14.246], [-10.646, 6.169, 14.289], [-6.362, 3.672, 14.198], [-2.197, 1.228, 14.231], [-13.069, 2.086, 14.318], [-8.698, -0.356, 14.218], [-7.919, 7.265, 14.222], [-3.588, 4.844, 14.277], [-14.378, 5.612, 14.282], [-10.274, 3.222, 14.224], [-6.049, 0.769, 14.228], [-5.492, 11.26, 14.283], [-12.618, -0.84, 14.231], [-12.143, 9.707, 14.258], [-6.563, -1.624, 12.796], [-6.094, 8.932, 12.796], [0.0, 0.0, 12.796], [-12.657, 7.308, 12.796], [-8.438, 4.872, 12.796], [-4.219, 2.436, 12.796], [-1.875, 6.496, 12.796], [-10.782, 0.812, 12.796], [-10.079, 8.526, 12.796], [-5.86, 6.09, 12.796], [-3.516, 10.149, 12.796], [-12.423, 4.466, 12.796], [-8.204, 2.03, 12.796], [-3.985, -0.406, 12.796], [-1.641, 3.654, 12.796], [-10.548, -2.03, 12.796], [-8.672, -0.406, 11.336], [-8.204, 10.149, 11.336], [-2.11, 1.218, 11.336], [-14.767, 8.526, 11.336], [-10.548, 6.09, 11.336], [-6.328, 3.654, 11.336], [-3.985, 7.714, 11.336], [-12.892, 2.03, 11.336], [-12.188, 9.743, 11.336], [-7.969, 7.308, 11.336], [-5.625, 11.367, 11.336], [-14.532, 5.684, 11.336], [-10.313, 3.248, 11.336], [-6.094, 0.812, 11.336], [-3.75, 4.872, 11.336], [-12.657, -0.812, 11.336], [-10.782, 0.812, 9.875], [-6.563, -1.624, 9.875], [-4.219, 2.436, 9.875], [0.0, 0.0, 9.875], [-12.657, 7.308, 9.875], [-8.438, 4.872, 9.875], [-6.094, 8.932, 9.875], [-1.875, 6.496, 9.875], [-10.548, -2.03, 9.875], [-10.079, 8.526, 9.875], [-3.985, -0.406, 9.875], [-3.516, 10.149, 9.875], [-12.423, 4.466, 9.875], [-8.204, 2.03, 9.875], [-5.86, 6.09, 9.875], [-1.641, 3.654, 9.875], [-12.892, 2.03, 8.419], [-8.672, -0.406, 8.419], [-6.328, 3.654, 8.419], [-2.11, 1.218, 8.419], [-14.767, 8.526, 8.419], [-10.548, 6.09, 8.419], [-8.204, 10.149, 8.419], [-3.985, 7.714, 8.419], [-12.657, -0.812, 8.419], [-12.188, 9.743, 8.419], [-6.094, 0.812, 8.419], [-5.625, 11.367, 8.419], [-14.532, 5.684, 8.419], [-10.313, 3.248, 8.419], [-7.969, 7.308, 8.419], [-3.75, 4.872, 8.419], [-1.875, 6.496, 7.046], [-10.782, 0.812, 7.046], [-8.438, 4.872, 7.046], [-4.219, 2.436, 7.046], [0.0, 0.0, 7.046], [-12.657, 7.308, 7.046], [-6.563, -1.624, 7.046], [-6.094, 8.932, 7.046], [-1.641, 3.654, 7.046], [-10.548, -2.03, 7.046], [-8.204, 2.03, 7.046], [-3.985, -0.406, 7.046], [-3.516, 10.149, 7.046], [-12.423, 4.466, 7.046], [-10.079, 8.526, 7.046], [-5.86, 6.09, 7.046]]}}], "notes_on_the_results": {"notes": ["in the first cell, the contact's top atoms have rearranged, by up to 0.77 Å over the learned potential's relaxation and DFT's, while the slab's underside was held flat, so the barriers and the step in the vacuum level include any change that this makes in the contact", "in the first cell, the atoms of the sheet's lowest plane differ in height by 1.8 Å, so the barriers are means over unlike places", "in the second cell, the atoms of the sheet's lowest plane differ in height by 1.8 Å, so the barriers are means over unlike places", "a bond in the sheet has changed by over 10%, so the barriers only say where the free sheet's edges would lie"]}, "run_times": ["starting structure from the learned potential PET-MAD, 2 runs (156 to 172 atoms): 229 to 299 s each on 16 vCPUs (AMD EPYC).", "r²SCAN+rVV10 relaxation in our DFT code, 2 runs (156 to 172 atoms): 4,377 to 5,522 s each on 60 vCPUs (AMD EPYC).", "r²SCAN+rVV10 single point in our DFT code, 2 runs (156 to 172 atoms): 207 to 346 s each on 60 vCPUs (AMD EPYC).", "r²SCAN+rVV10 single points on the whole and its two parts in our DFT code, 2 runs (156 to 172 atoms): 411 to 477 s each on 60 vCPUs (AMD EPYC)."]}